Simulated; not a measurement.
{"formula": "Pd2TiAl", "space_group": "Fm-3m", "property": "surface energy and work function", "of": {"face": "(1 0 0)", "termination": "half a plane of Pd, with TiAl at 1.55 Å beneath it as cut"}, "method": {"name": "r²SCAN on a slab", "program": "dft", "known_error": "In our r²SCAN tests, work functions were 0.2 eV too low on average and up to 0.7 (37 faces of 16 crystals), and five elements' mean surface energies within 21% of measurement; compounds' are untested."}, "notes": ["The surface stress is rough: in our test on one face of a metal, it went from 0.8 to 1.9 N/m with the mesh and the thickness.", "The cut leaves half of one plane on each side, and a face that ends in a whole plane can have very different values.", "The cut breaks 31.1 Pd–Pd (3.11 Å), 20.7 Pd–Al (2.69 Å), 20.7 Pd–Ti (2.69 Å) and 10.4 Ti–Al (3.11 Å) bonds per nm², for the two new faces together.", "The slab is bare and stoichiometric. A learned potential (PET-OMat) chose its cut and starting positions, from which r²SCAN relaxed it. A reconstruction may have been missed, and no other thickness was tried."], "structure": {"cell": {"a": 6.211}, "sites": [["Pd", "8c", 0.25, 0.25, 0.25], ["Ti", "4a", 0, 0, 0], ["Al", "4b", 0.5, 0.5, 0.5]], "relaxed_in": "r²SCAN", "starting_structure": "a calculated one from the Materials Cloud three-dimensional crystals database, as copied in the data set Massive Atomic Diversity", "slab": {"atoms": 20, "thickness_A": 15.5, "surface_cell": {"a": 4.39, "b": 4.39, "gamma": 90.0}}}, "values": {"surface_energy_J_per_m2": 2.09, "work_function_eV": 4.22, "tensile_surface_stress_averaged_over_directions_N_per_m": 3.0, "outer_atoms_move_out_from_slab_middle_A": {"Pd": -0.2}}, "ground_state": {"method": "r²SCAN", "program": "dft", "energy_above_hull_meV_per_atom": 0, "magnetic_order": "none"}, "notes_on_the_results": {"notes": ["Another cut of this face gives 2.03 J/m², as the mean of its two sides."]}, "run_times": {"this_property": ["The learned potential PET-OMat, first guess at the structure, which DFT may not use (4 atoms): 13 s on 4 vCPUs (AMD EPYC).", "The learned potential PET-OMat, screening and relaxations of candidate slabs, 3 runs (at most 112 atoms): from 26 s (1 face) to 72 s (8 faces) on 16 vCPUs (Intel Xeon), summing to 2.1 min.", "r²SCAN relaxation in a fixed cell, 5 runs (cell with vacuum): from 20 s (20 atoms, 81 k-points, 4 steps) to 42 s (28 atoms, 54 k-points, 6 steps) on 16 vCPUs (AMD EPYC), summing to 2.5 min.", "r²SCAN single point, 5 runs: from 14 s (20 atoms, 169 k-points, cell with vacuum) to 42 s (32 atoms, 104 k-points, cell with vacuum) on 16 vCPUs (AMD EPYC), summing to 2.5 min.", "r²SCAN single point, 4 runs: from 29 s (4 atoms, 3,211 k-points) to 72 s (16 atoms, 169 k-points, cell with vacuum) on 4 vCPUs (AMD EPYC), summing to 3.1 min.", "Together these used 2.1 vCPU-hours.", "These runs were for 5 cuts of its faces together."]}}